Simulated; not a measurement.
{"formula": "Ni2Rh2Zn", "space_group": "C2/m", "property": "Bader charges", "method": {"name": "r²SCAN, with Bader's analysis of the density", "program": "our DFT code", "known_error": "In our tests on over 100 crystals, our DFT code's and VASP's mean charges of an element differed by 0.01 e in the median, and by about 0.3 e at most, in perchlorates, where our DFT code's match a calculation with all the electrons."}, "notes": ["A Bader charge is not an oxidation state: in a salt it's usually smaller, and in an alloy it also counts how the atoms share the space.", "Our own script averages the atoms' charges, and gives any maximum of the density on a bond between two like atoms of a non-metal or metalloid to those atoms.", "Electrons between the atoms, as in an electride, count as an atom's unless the density has a maximum there.", "The remaining notes are on the crystal's structure and ground state.", "r²SCAN can give a metal moments that are too large, or that the real one lacks, and can choose the wrong order."], "values": {"mean_charges_e": {"Ni": 0.1, "Rh": -0.31, "Zn": 0.42}, "mean_basin_volumes_Å3": {"Ni": 11.0, "Rh": 14.9, "Zn": 10.5}}, "structure": {"cell": {"a": 8.098, "b": 3.687, "c": 5.784, "beta": 133.79}, "sites": [["Ni", "4i", 0.1976, 0, 0.5965], ["Rh", "4i", 0.405, 0, 0.2064], ["Zn", "2a", 0, 0, 0]], "relaxed_in": "r²SCAN", "starting_structure": "a calculated one from the Alexandria database"}, "ground_state": {"method": "r²SCAN", "program": "our DFT code", "energy_above_hull_meV_per_atom": 66, "magnetic_order": "ferromagnetic"}, "run_times": {"this_property": ["Our DFT code, r²SCAN single point with Bader charges (5 atoms, 1,296 k-points, spin-polarised): 30 s on 16 vCPUs (AMD EPYC)."]}}